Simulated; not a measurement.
{"film": "Mo", "face": "Mo(110)", "precursor": "MoO2(acac)2", "co_reactants": ["SiH(CH3)3"], "abbreviations": {"Hacac": "acetylacetone (enol), C5H8O2", "acac": "acetylacetonate, C5H7O2"}, "about": "A calculated cycle of thermal atomic layer deposition (ALD), in growth on one face of the film itself, so it says nothing of nucleation on another material. Its values are calculated, and use a measurement only where they say so. The precursor and the process may never have been tried, and volatility wasn't calculated. * marks an adsorbed species, (g) a gas and (s) a solid. Formulas show which atoms are joined, and no multiple bonds.", "caveat": "In rev-vdW-DF2's tests of this slab with Cl, CO and an adatom, a finer k-mesh than the energies' moved an energy of adsorption by up to 0.03 eV (1.5%), a wider cell (where the site was the same) by 0.02 eV (0.8%), and more held layers by 0.02 eV (0.9%), where the percentages are of those energies' mean size.", "series": ["Thermal ALD on Mo(110) with SiH(CH3)3, in which the metal's precursor changes", "Thermal ALD on Mo(110) from MoO2(acac)2, in which the co-reactant changes", "Thermal ALD from MoO2(acac)2 and SiH(CH3)3, in which the film or its face changes"], "conditions": "MoO2(acac)2 at 10 Pa for 2 s, then SiH(CH3)3 at 100 Pa for 10 s, each followed by 5 s in vacuum.", "method": {"slab": "The slab was cut from the crystal at rev-vdW-DF2's lattice (a = 3.149 Å), and is 6.7 Å thick, with its lowest 50% of atoms held.", "dft": "Plane-wave PAW DFT in our DFT code. Each adsorbed fragment and each step was calculated alone on a slab about 11 to 14 Å wide. Learned potentials proposed poses and paths, and rev-vdW-DF2 gave the structures and the adsorbates' harmonic vibrations. r²SCAN+rVV10, optB88-vdW and RPBE are single points on those. optB88-vdW is close kin to rev-vdW-DF2, so their agreement shows little. RPBE has no dispersion, and can leave a molecule unbound on those structures, which acts as a false barrier to its landing, so its kinetics means little for bulky precursors.", "network": "The steps were listed by rule: the loss of each ligand, the scissions of small fragments, chosen transfers of H and of ligands, and the ways to volatile products. A step outside that list may be faster. A metal complex or silane that any of our cycles doses is taken only in the pose in which it lands, even where a step makes it on the face. Some have a form that is lower by 0.2 to about 2 eV, so such a step can be far too slow. A larger ligand breaks down only by the one or two routes that a rough search with the learned potential PET-MAD found easiest, and takes H in one order. That choice matters: for one Ru precursor, adding other cycles' carbon fragments cut the growth 7 to 600 times, and the precursor's own deposition thousands of times.", "rates": "Harmonic transition-state theory, on the adsorbates' own modes less a saddle's lowest, with those under 50 cm⁻¹ raised to that, and ideal gases with their full entropy. There's no tunnelling, and equivalent paths count once. Diffusion and a molecule's landing in its adsorbed state are assumed to have no barrier. An atom joins or leaves a solid, with no barrier, as a bare adatom. On a flat face a lone one usually lies well above the solid, so the last ligand may leave more easily at a real step or island. A metal atom can also do so with one of the face's O, as at a kink, and in a further run with one halogen. Either can give etching, which may or may not be real. Where DFT's layers of a compound film's own elements, or of Al or Zn, gather into islands, atoms also pass straight between those and the solids, which can speed etching as well as growth, though a step's values are a lone adatom's. Other atoms first have to leave theirs.", "simulation": "Our own mean-field rate equations, with 15 sites a nm² and nothing fitted to measurements, ran from the clean face for up to 100 cycles. Residues can go on building up for thousands, so even a growth that isn't marked as still changing may later fall, or stop. By-products never return, one with a metal, Si or B but no C or H leaves no faster than its vapour pressure in that functional allows (where it isn't also a reactant, and the calculated solids and 100 Pa of O2 can make it up; RPBE's is often many powers of ten above the others', and can give false etching), and the face keeps its structure. In a cycle, residues stay on top and block the face, and a solid that their chemical potentials favour is only noted. The precursor was also run by itself, on the steps that all its cycles on this face share, and once more with its metal's carbides, nitrides, oxides and phosphides free to grow and one atomic layer of the film within reach. Any carbon of its own can also become graphite, with no barrier, in a third such run, and in no other. In those three its own O, and its N except on a nitride, are crowded as its other fragments are. No other solid has a surface of its own, so the model can miss the growth of an oxide that ends a real window. The cycles ended sooner only where they repeated exactly, or were very slow to integrate. Any others are marked as still changing if their deposit varied by over 5% plus 0.005 atoms a nm² in the last 30, unless they swing. A swing's mean can depend on the time steps. Si or B that nothing takes up stays adsorbed, so its dose limits itself by assumption. Bare foreign adatoms that are under 1e-20 a site name no solid, unless the face also holds islands of them, or bare carbon chains.", "crowding": "A fragment's binding weakens as in DFT's layers of it, or of one with the same two or more atoms other than H, and steeply beyond the densest, which a small cell can make too sharp for a large ligand. Any other, and NH3, is raised by the layer's spreading pressure times its van der Waals footprint, and if it's volatile by at most its binding. Any attraction in DFT's layers is left out, unless single atoms gather into islands. A gas with a calculated vapour pressure counts as volatile above 1e-4 Pa, a sharp switch that can itself start or stop the growth. Only this cycle's own layers lend their curves, so another cycle on this face may crowd the same fragment differently. A molecule that may lie on top of the layer takes almost no room, so one that evaporates slowly can pile up past a layer. A metal complex's saddle is raised as its reactants are, and any other by the mean of its two sides. There are no hydrogen bonds between unlike species, so NH3 and H2O are hindered too much. In 5678 of our rev-vdW-DF2 calculations of a fragment or a saddle in a layer of another, made after this rule was chosen, the mean rise was 0.52 eV, and 0.80 eV by this rule, whose mean error was 0.50 eV (77% of the rises' mean size). 40% of those layers were of O, CO, Cl or F, and 75% on pure metals. A full layer can jam, since a step's products need their whole size in it, which can give a false lack of growth. Growth can be very sensitive to those sizes: making one residue 7% smaller cut one cycle's a hundredfold, and giving fragments that differ only in H their own sizes, in place of one, moved some onsets by over 200 K, in several functionals alike. The model also assumes that H crowds only H, that bare metal atoms crowd only each other, that a co-reactant's own O, N, halogen, Si, B, Al or Zn species crowd only each other (but for O beside a halide or oxide precursor), and that all the rest crowd each other. In DFT's layers those groups do crowd each other. The assumption stands in for a real layer's defects and for reactions on top of it, so the groups' amounts can add up to more than a real face holds. One further run has a single group. Where a layer was calculated in two cells, and its lone fragment binds more strongly in the wider one than in the narrower, that gain is left out, as is any smaller repulsion."}, "checks_against_measurements": ["This model missed our pass mark against published processes (70% of each outcome right, and temperatures within 50 K, better than guessing their median and 75% in order). So did an earlier version, whose cases guided its changes. It ran at its own doses, on flat faces, and is fitted to no case, but wasn't built blind to any. Growth counted, self-limited or not, at any temperature that the paper tried, unless one foreign solid stayed favoured. The figures are rev-vdW-DF2's. Its new cases are too few for a pass. Of 6 processes that grew the metal, it grew it in 3, but all of those are just old cases with one more dose. In 6 that grew an oxide or a nitride, it grew no metal, but nothing else either. For 7 precursors, its temperatures of decomposition were a mean 219 K from the published ones (42% of the absolute temperature; +162 K with its sign), or 120 K (23%; +40 K) if their carbon can become graphite, against 85 K for guessing their median. Many of the published ones are only upper bounds, and one is disputed. On the old cases, which are no test of the changes, it grew the metal in 19 of the 24 that did (RPBE in 4, and rev-vdW-DF2 in 2 if every adsorbate crowds every other), and wrongly in 3 of the 11 that didn't. It was off by 78 K (16%; +58 K) in 18 lowest reported temperatures of growth, against 47 K for guessing, and by 267 K (50%; +255 K) in 8 of decomposition, or 126 K (24%; +37 K) with graphite, against 86 K. Temperatures outside 50 to 650 °C count as those ends, and without graphite 9 of the 15 precursors didn't decompose below 650 °C. Most of the processes that grew the metal burn the ligands of Ru, Rh or Ir, and none confirms the model's growth from a chloride, or of a silicide or an aluminide.", "Every one was too far uphill in every method, so the methods' spread doesn't show this error. VASP repeated three of them in all but RPBE, and was a further 0.05 to 0.36 eV uphill (2% to 13% of the error). In rev-vdW-DF2, 93 differences between them of over 0.3 eV (5.1 on average) were 15% off, and 95% had the right sign. So rev-vdW-DF2 missed our pass mark (0.5 eV and 15%). For 3 that burn two precursors' ligands, the mean absolute error was 5.53 eV (8.9% of the mean size) in rev-vdW-DF2, 4.46 (7.1%) in r²SCAN+rVV10, 5.67 (9.1%) in optB88-vdW and 4.88 (7.8%) in RPBE. So rev-vdW-DF2 missed our pass mark (the same).", "Against 15 barriers of small molecules on Ru, Rh, Ir and NiAl, derived from measurements (three are those of functionals that match molecular beams, one of them RPBE), the mean absolute error was 0.41 eV (46% of the mean size) in rev-vdW-DF2, 0.50 (55%) in r²SCAN+rVV10, 0.35 (39%) in optB88-vdW and 0.16 (18%) in RPBE. On average rev-vdW-DF2 put the 7 from the gas 0.56 eV (77%) too low, the 5 splittings on the surface 0.29 eV (31%) too low and the 3 recombinations 0.28 eV (22%) too high. In rev-vdW-DF2, 29 differences between them of over 0.2 eV (0.87 on average) were 58% off, and 86% had the right sign. So rev-vdW-DF2 missed our pass mark (0.2 eV and 25%, with differences under 50% off and 85% right in sign). RPBE met it. Trends between faces are barely tested. No measured case had a halogen, a precursor or a large ligand, or was on Mo or a silicide.", "Against 9 binding energies of H, O and small molecules on Ru, Rh and Ir, derived from measurements, the mean absolute error was 0.33 eV (29% of the mean size) in rev-vdW-DF2, 0.49 (43%) in r²SCAN+rVV10, 0.33 (29%) in optB88-vdW and 0.29 (25%) in RPBE. In rev-vdW-DF2, all of them were too strong. RPBE's error is mostly that of NH₃ and two alkanes, which it binds too weakly or not at all. In rev-vdW-DF2, 7 differences between them of over 0.2 eV (0.61 on average) were 25% off, and 100% had the right sign. So rev-vdW-DF2 missed our pass mark (0.2 eV and 25%, with differences under 50% off and 85% right in sign). Trends between faces are barely tested. No measured case had a halogen, a precursor or a large ligand, or was on Mo or a compound."], "this_network": {"fragments": 126, "steps": {"with a saddle": 217, "with no saddle on their lowest proposed path": 3, "with an estimated top": 11, "dropped, since a fragment of theirs falls apart by itself": 1}, "layers": 14}, "how_steps_are_given": "Each functional's list is the reaction energy and the barrier (electronic, in eV), and log10 of the rate constant per second at 200, 300 and 400 °C. All are for the bare face, and count from reactants that lie apart, so crowding changes them. A rate is the constant times each reactant's coverage, and a landing's is for one site at its dose's pressure. The bonds and the prefactor are rev-vdW-DF2's, and the prefactor goes with the electronic barrier at 300 °C. The lists of fastest steps rank only scissions, chosen transfers and desorption, and not additions or most other reverse steps, which may be faster.", "cycle": {"simulation": "rev-vdW-DF2's at 400 °C", "outcome": "no growth of Mo, with solid C favoured", "route": "A closed route for one unit of film, which doesn't run at any useful rate. It's pieced together from the commonest steps in any of that simulation's cycles, with a preference for taking up a co-reactant and for ordinary by-products.", "net": {"reaction": "MoO2(acac)2(g) + 6 SiH(CH3)3(g) → Mo(s) + 5 Si(CH3)3(OH)(g) + 3 CHCCCH(g) + SiO(g) + 7 H2(g) + CH4(g)", "electronic energy, and free energy at 200, 300 and 400 °C with each gas at 1 bar, in eV": {"rev-vdW-DF2": [12.71, 4.41, 2.96, 1.48], "r²SCAN+rVV10": [13.95, 5.66, 4.2, 2.72], "optB88-vdW": [12.62, 4.33, 2.88, 1.39], "RPBE": [11.82, 3.53, 2.08, 0.6]}, "agreement": "The functionals agree on the sign at 300 °C, where they differ by up to 2.12 eV, or 70% of its mean size.", "by_other_methods": {"about": "Enthalpy at 298 K, partly from measurement. The gases and the solid's free atoms are in each method, in Gaussians, with rev-vdW-DF2's vibrations. The atoms condense by their elements' measured enthalpies of sublimation (CRC Handbook, 2000), and a compound forms from its elements in rev-vdW-DF2. It has no spin–orbit coupling, whose lowering of a heavy atom would put deposition further downhill. No rate or simulation uses it. Against the tabulated enthalpies of 12 reductions of gaseous halides and oxides by H₂, the mean absolute error was 0.46 eV (20% of the mean size) in ωB97M-V, 0.55 (23%) in ωB97M(2) and 0.35 (15%) in CCSD(T). So ωB97M-V missed our pass mark (0.5 eV and 15%). On the 26 reactions by which the slabs' methods were checked, the mean absolute error was 0.72 eV (21% of the mean size) in ωB97M-V, 0.85 (25%) in ωB97M(2) and 0.32 (9.4%) in CCSD(T). On the 3 that burn ligands, the mean absolute error was 1.68 eV (2.7% of the mean size) in ωB97M-V, 1.68 (2.7%) in ωB97M(2) and 0.32 (2.1%) in CCSD(T) (on the 1 that gave a value). No scored case had Rh or Ir.", "enthalpy_at_25_°C_eV": {"CCSD(T)": 9.5, "ωB97M-V": 9.83, "ωB97M(2)": 10.54}}}, "doses": [{"dose": "MoO2(acac)2", "sum": "MoO2(acac)2(g) → Mo(s) + 7 H2(g) + 5 C2* + 6 O*", "steps": [{"step": "MoO2(acac)2(g) → MoO2(acac)2*", "rev-vdW-DF2": [-6.0, 0.0, 3.7, 3.6, 3.6], "r²SCAN+rVV10": [-6.67, 0.0, 3.7, 3.6, 3.6], "optB88-vdW": [-5.95, 0.0, 3.7, 3.6, 3.6], "RPBE": [-2.74, 0.0, 3.7, 3.6, 3.6]}, {"step": "MoO2(acac)2* → MoO2(acac)* + acac*", "rev-vdW-DF2": [0.04, 12.0, 12.1, 12.2], "r²SCAN+rVV10": [-1.7, 0.09, 11.5, 11.7, 11.8], "optB88-vdW": [-1.32, 0.04, 12.1, 12.2, 12.3], "RPBE": [-0.49, 0.23, 10.1, 10.5, 10.8], "bonds_at_the_saddle": "Mo–O 2.63 Å", "log10_prefactor": 12.5}, {"step": "MoO2(acac)* → MoO(acac)* + O*", "rev-vdW-DF2": [-0.91, 0.22, 10.4, 10.9, 11.3], "r²SCAN+rVV10": [-0.95, 0.3, 9.6, 10.2, 10.7], "optB88-vdW": [-1.0, 0.12, 11.5, 11.8, 12.0], "RPBE": [-1.32, 0.0, 13.0, 13.1, 13.1], "bonds_at_the_saddle": "Mo–O 2.63 Å", "log10_prefactor": 12.9}, {"step": "MoO(acac)* → Mo(acac)* + O*", "rev-vdW-DF2": [0.27, 0.96, 3.1, 4.9, 6.1], "r²SCAN+rVV10": [0.31, 1.03, 2.5, 4.3, 5.7], "optB88-vdW": [0.24, 0.93, 3.5, 5.2, 6.4], "RPBE": [0.15, 0.88, 4.0, 5.6, 6.7], "bonds_at_the_saddle": "Mo–O 2.99 Å", "log10_prefactor": 13.4}, {"step": "Mo(acac)* → Mo(CH3C(O)CC(CH3)O)* + H*", "rev-vdW-DF2": [-0.36, 0.57, 8.2, 9.1, 9.8], "r²SCAN+rVV10": [-0.4, 0.6, 8.0, 8.9, 9.6], "optB88-vdW": [-0.37, 8.0, 8.9, 9.6], "RPBE": [-0.41, 0.54, 8.5, 9.4, 10.0], "bonds_at_the_saddle": "C–H 1.59 Å", "log10_prefactor": 14.2}, {"step": "Mo(CH3C(O)CC(CH3)O)* → Mo* + CH3C(O)CC(CH3)O*", "rev-vdW-DF2": [-0.32, 0.53, 7.0, 8.0, 8.6], "r²SCAN+rVV10": [-0.32, 0.54, 6.9, 7.9, 8.6], "optB88-vdW": [-0.3, 0.52, 7.1, 8.1, 8.7], "RPBE": [-0.23, 0.62, 6.1, 7.2, 8.0], "bonds_at_the_saddle": "Mo–O 2.61 Å", "log10_prefactor": 12.6}, {"step": "acac* → CH3C(O)CC(CH3)O* + H*", "rev-vdW-DF2": [-0.52, 0.48, 9.3, 10.0, 10.5], "r²SCAN+rVV10": [-0.54, 0.42, 10.0, 10.6, 11.0], "optB88-vdW": [-0.47, 0.6, 8.1, 9.0, 9.6], "RPBE": [-0.58, 0.58, 8.3, 9.2, 9.8], "bonds_at_the_saddle": "C–H 1.56 Å", "log10_prefactor": 14.3}, {"step": "CH3C(O)CC(CH3)O* → CH3CCC(CH3)O* + O*", "times": "2", "rev-vdW-DF2": [-1.7, 0.3, 9.8, 10.3, 10.7], "r²SCAN+rVV10": [-1.89, 0.22, 10.7, 11.1, 11.3], "optB88-vdW": [0.32, 9.7, 10.2, 10.6], "RPBE": [-1.64, 0.47, 8.0, 8.9, 9.4], "bonds_at_the_saddle": "C–O 1.88 Å", "log10_prefactor": 13.0}, {"step": "CH3CCC(CH3)O* → CH3CCCCH3* + O*", "times": "2", "rev-vdW-DF2": [-1.42, 0.23, 10.9, 11.2, 11.5], "r²SCAN+rVV10": [-1.5, 0.27, 10.5, 11.0, 11.3], "optB88-vdW": [-1.4, 0.22, 11.0, 11.3, 11.6], "RPBE": [-1.36, 0.24, 10.8, 11.2, 11.5], "bonds_at_the_saddle": "C–O 1.80 Å", "log10_prefactor": 13.3}, {"step": "CH3CCCCH3* → CH3CCCCH2* + H*", "times": "2", "rev-vdW-DF2": [-0.1, 0.6, 7.8, 8.7, 9.3], "r²SCAN+rVV10": [-0.15, 0.62, 7.5, 8.5, 9.1], "optB88-vdW": [-0.08, 0.67, 7.0, 8.0, 8.8], "RPBE": [-0.01, 0.68, 6.9, 8.0, 8.7], "bonds_at_the_saddle": "C–H 1.60 Å", "log10_prefactor": 13.9}, {"step": "CH3CCCCH2* → CH3CCCCH* + H*", "times": "2", "rev-vdW-DF2": [-0.72, 0.41, 9.8, 10.4, 10.7], "r²SCAN+rVV10": [-0.86, 0.34, 10.6, 11.0, 11.2], "optB88-vdW": [-0.63, 0.53, 8.5, 9.3, 9.8], "RPBE": [-0.56, 0.56, 8.2, 9.0, 9.6], "bonds_at_the_saddle": "C–H 1.46 Å", "log10_prefactor": 13.9}, {"step": "CH3CCCCH* → CH2CCCCH* + H*", "times": "2", "rev-vdW-DF2": [0.05, 0.62, 7.6, 8.5, 9.2], "r²SCAN+rVV10": [0.02, 0.64, 7.3, 8.3, 9.0], "optB88-vdW": [0.07, 0.69, 6.9, 7.9, 8.7], "RPBE": [0.15, 0.73, 6.5, 7.6, 8.4], "bonds_at_the_saddle": "C–H 1.58 Å", "log10_prefactor": 14.0}, {"step": "CH2CCCCH* → CHCCCCH* + H*", "times": "2", "rev-vdW-DF2": [-0.5, 0.52, 8.6, 9.3, 9.8], "r²SCAN+rVV10": [-0.64, 0.45, 9.3, 9.9, 10.3], "optB88-vdW": [-0.39, 0.67, 7.0, 8.0, 8.7], "RPBE": [-0.34, 0.69, 6.8, 7.8, 8.5], "bonds_at_the_saddle": "C–H 1.46 Å", "log10_prefactor": 13.8}, {"step": "CHCCCCH* → CHCCC* + CH*", "times": "2", "rev-vdW-DF2": [-0.7, 0.53, 8.0, 9.0, 9.6], "r²SCAN+rVV10": [-0.81, 0.53, 8.1, 9.0, 9.7], "optB88-vdW": [-0.76, 0.51, 8.2, 9.1, 9.7], "RPBE": [-0.75, 0.52, 8.1, 9.0, 9.7], "bonds_at_the_saddle": "C–C 1.97 Å", "log10_prefactor": 13.6}, {"step": "CHCCC* → CHC* + C2*", "times": "2", "rev-vdW-DF2": [-0.93, 0.56, 7.3, 8.3, 9.0], "r²SCAN+rVV10": [-1.02, 0.61, 6.8, 7.9, 8.7], "optB88-vdW": [-0.99, 0.56, 7.4, 8.4, 9.1], "RPBE": [-0.98, 0.57, 7.2, 8.2, 9.0], "bonds_at_the_saddle": "C–C 1.91 Å", "log10_prefactor": 13.3}, {"step": "CHC* → C2* + H*", "times": "2", "rev-vdW-DF2": [-0.15, 1.0, 3.8, 5.5, 6.6], "r²SCAN+rVV10": [-0.21, 1.02, 3.6, 5.3, 6.5], "optB88-vdW": [-0.14, 1.05, 3.3, 5.1, 6.3], "RPBE": [-0.1, 1.05, 3.3, 5.0, 6.3], "bonds_at_the_saddle": "C–H 1.39 Å", "log10_prefactor": 14.3}, {"step": "CH* → C* + H*", "times": "2", "rev-vdW-DF2": [-0.01, 1.11, 2.3, 4.2, 5.5], "r²SCAN+rVV10": [-0.03, 1.18, 1.5, 3.5, 4.9], "optB88-vdW": [0.04, 1.17, 1.6, 3.6, 5.0], "RPBE": [0.16, 1.24, 0.9, 3.0, 4.5], "bonds_at_the_saddle": "C–H 1.53 Å", "log10_prefactor": 13.9}, {"step": "2 C* → C2*", "rev-vdW-DF2": [-0.13, 1.65, -4.3, -1.3, 0.9], "r²SCAN+rVV10": [-0.1, 1.72, -5.0, -1.9, 0.4], "optB88-vdW": [-0.21, -3.5, -0.6, 1.4], "RPBE": [-0.35, 1.39, -1.5, 1.1, 2.8], "bonds_at_the_saddle": "C–C 2.06 Å", "log10_prefactor": 13.2}, {"step": "2 H* → H2*, with no saddle by assumption", "times": "7", "note": "Many starts of H2* fell apart as they relaxed on the learned potential PET-MAD, so the simulation lets it split and rejoin with no saddle, beside any path that has one. DFT didn't test that.", "reaction_energy_eV": {"rev-vdW-DF2": 1.01, "r²SCAN+rVV10": 1.13, "optB88-vdW": 0.99, "RPBE": 0.95}}, {"step": "H2* → H2(g)", "times": "7", "rev-vdW-DF2": [0.4, 0.4, 10.5, 11.1, 11.6], "r²SCAN+rVV10": [0.49, 0.49, 9.5, 10.3, 10.9], "optB88-vdW": [0.35, 0.35, 11.0, 11.6, 11.9], "RPBE": [0.21, 0.21, 12.6, 12.8, 13.0], "log10_prefactor": 14.7}, {"step": "Mo* → Mo(s)", "reaction_energy_eV": {"rev-vdW-DF2": -1.12, "r²SCAN+rVV10": -1.18, "optB88-vdW": -1.03, "RPBE": -0.99}}]}, {"dose": "SiH(CH3)3", "sum": "6 SiH(CH3)3(g) + 5 C2* + 6 O* → 5 Si(CH3)3(OH)(g) + 3 CHCCCH(g) + SiO(g) + CH4(g)", "steps": [{"step": "SiH(CH3)3(g) → SiH(CH3)3*", "times": "6", "rev-vdW-DF2": [-0.42, 0.0, 5.0, 4.9, 4.9], "r²SCAN+rVV10": [-0.55, 0.0, 5.0, 4.9, 4.9], "optB88-vdW": [-0.48, 0.0, 5.0, 4.9, 4.9], "RPBE": [0.44, 0.44, -2.6, -1.7, -1.0]}, {"step": "SiH(CH3)3* → Si(CH3)3* + H*, with no saddle by assumption", "times": "6", "note": "Many starts of SiH(CH3)3* fell apart as they relaxed on the learned potential PET-MAD, so the simulation lets it split and rejoin with no saddle, beside any path that has one. DFT didn't test that.", "reaction_energy_eV": {"rev-vdW-DF2": -1.48, "r²SCAN+rVV10": -1.64, "optB88-vdW": -1.29, "RPBE": -1.11}}, {"step": "Si(CH3)3* → Si(CH3)2* + CH3*", "rev-vdW-DF2": [-0.39, 0.49, 7.9, 8.8, 9.4], "r²SCAN+rVV10": [-0.43, 0.5, 7.8, 8.7, 9.3], "optB88-vdW": [-0.31, 0.55, 7.3, 8.3, 8.9], "RPBE": [-0.32, 0.61, 6.7, 7.7, 8.5], "bonds_at_the_saddle": "Si–C 2.30 Å", "log10_prefactor": 13.1}, {"step": "Si(CH3)2* → SiCH3* + CH3*", "rev-vdW-DF2": [-0.9, 0.22, 10.5, 10.9, 11.1], "r²SCAN+rVV10": [-0.99, 0.22, 10.5, 10.9, 11.2], "optB88-vdW": [-0.83, 0.25, 10.2, 10.6, 10.9], "RPBE": [-0.81, 0.28, 9.8, 10.3, 10.7], "bonds_at_the_saddle": "C–Si 2.20 Å", "log10_prefactor": 12.8}, {"step": "CH3* → CH2* + H*", "times": "2", "rev-vdW-DF2": [-0.24, 0.65, 7.5, 8.5, 9.2], "r²SCAN+rVV10": [-0.32, 0.68, 7.2, 8.2, 9.0], "optB88-vdW": [-0.21, 0.69, 7.1, 8.2, 8.9], "RPBE": [-0.2, 0.69, 7.2, 8.2, 9.0], "bonds_at_the_saddle": "C–H 1.59 Å", "log10_prefactor": 14.3}, {"step": "CH2* → CH* + H*", "times": "2", "rev-vdW-DF2": [-0.77, 0.17, 11.3, 11.5, 11.6], "r²SCAN+rVV10": [-0.85, 0.16, 11.4, 11.5, 11.7], "optB88-vdW": [-0.77, 0.2, 11.0, 11.2, 11.4], "RPBE": [-0.75, 0.18, 11.2, 11.4, 11.5], "bonds_at_the_saddle": "C–H 1.51 Å", "log10_prefactor": 13.0}, {"step": "CH* → C* + H*", "times": "2", "values": "as above"}, {"step": "SiCH3* + H* → CH4* + Si*", "note": "Its top isn't a converged saddle, but is held where a learned potential's was.", "rev-vdW-DF2": [0.77, 1.51, -3.5, -0.8, 1.1], "r²SCAN+rVV10": [0.92, -4.1, -1.3, 0.7], "optB88-vdW": [0.71, 1.62, -4.6, -1.7, 0.3], "RPBE": [0.67, 1.88, -7.4, -4.0, -1.7], "log10_prefactor": 12.5}, {"step": "CH4* → CH4(g)", "rev-vdW-DF2": [0.12, 0.12, 11.2, 11.2, 11.2], "r²SCAN+rVV10": [0.16, 0.16, 10.8, 10.9, 10.9], "optB88-vdW": [0.16, 0.16, 10.8, 10.9, 11.0], "RPBE": [-0.08, 0.0, 13.0, 13.0, 12.7], "log10_prefactor": 12.3}, {"step": "Si* + O* → SiO*", "rev-vdW-DF2": [0.95, 1.02, 2.3, 4.2, 5.5], "r²SCAN+rVV10": [1.07, 1.18, 0.6, 2.8, 4.3], "optB88-vdW": [0.94, 1.03, 2.2, 4.1, 5.5], "RPBE": [0.95, 1.08, 1.7, 3.7, 5.1], "bonds_at_the_saddle": "O–Si 2.13 Å", "log10_prefactor": 13.2}, {"step": "SiO* → SiO(g)", "rev-vdW-DF2": [3.34, 3.34, -18.6, -12.5, -8.2], "r²SCAN+rVV10": [3.79, 3.79, -23.3, -16.4, -11.6], "optB88-vdW": [3.25, 3.25, -17.6, -11.7, -7.6], "RPBE": [2.7, 2.7, -11.7, -6.8, -3.4], "log10_prefactor": 16.9}, {"step": "2 C* → C2*", "values": "as above"}, {"step": "C2* + H* → CHC*", "times": "3", "rev-vdW-DF2": [0.15, 1.15, 1.3, 3.4, 4.9], "r²SCAN+rVV10": [0.21, 1.24, 0.4, 2.6, 4.2], "optB88-vdW": [0.14, 1.19, 0.9, 3.0, 4.6], "RPBE": [0.1, 1.15, 1.3, 3.4, 4.9], "bonds_at_the_saddle": "C–H 1.39 Å", "log10_prefactor": 13.5}, {"step": "CHC* + C2* → CHCCC*", "times": "3", "rev-vdW-DF2": [0.93, 1.49, -2.6, 0.1, 2.1], "r²SCAN+rVV10": [1.02, 1.63, -4.0, -1.0, 1.1], "optB88-vdW": [0.99, 1.54, -3.1, -0.3, 1.7], "RPBE": [0.98, 1.55, -3.2, -0.3, 1.7], "bonds_at_the_saddle": "C–C 1.91 Å", "log10_prefactor": 13.3}, {"step": "CHCCC* + H* → CHCCCH*", "times": "3", "rev-vdW-DF2": [0.17, 1.07, 2.1, 4.0, 5.4], "r²SCAN+rVV10": [0.25, 1.15, 1.3, 3.4, 4.8], "optB88-vdW": [0.17, 1.12, 1.6, 3.6, 5.1], "RPBE": [0.14, 1.07, 2.0, 4.0, 5.4], "bonds_at_the_saddle": "C–H 1.47 Å", "log10_prefactor": 13.5}, {"step": "CHCCCH* → CHCCCH(g)", "times": "3", "rev-vdW-DF2": [5.81, 5.81, -43.5, -32.7, -25.1], "r²SCAN+rVV10": [6.32, 6.32, -49.0, -37.2, -29.0], "optB88-vdW": [5.48, 5.48, -40.1, -29.9, -22.7], "RPBE": [4.56, 4.56, -30.2, -21.7, -15.8], "log10_prefactor": 18.3}, {"step": "H* + O* → OH*", "times": "5", "rev-vdW-DF2": [1.12, 1.76, -4.9, -1.6, 0.7], "r²SCAN+rVV10": [1.17, 1.86, -5.9, -2.5, 0.0], "optB88-vdW": [1.12, 1.82, -5.4, -2.1, 0.3], "RPBE": [1.11, 1.74, -4.6, -1.4, 0.8], "bonds_at_the_saddle": "O–H 1.16 Å", "log10_prefactor": 13.9}, {"step": "Si(CH3)3* + OH* → Si(CH3)3(OH)*", "times": "5", "rev-vdW-DF2": [0.76, 1.27, -0.9, 1.5, 3.1], "r²SCAN+rVV10": [0.88, 1.34, -1.7, 0.8, 2.6], "optB88-vdW": [0.6, 1.22, -0.4, 1.9, 3.5], "RPBE": [0.17, 1.19, -0.1, 2.2, 3.7], "bonds_at_the_saddle": "Si–O 1.81 Å", "log10_prefactor": 12.6}, {"step": "Si(CH3)3(OH)* → Si(CH3)3(OH)(g)", "times": "5", "rev-vdW-DF2": [1.01, 1.01, 6.5, 8.2, 9.4], "r²SCAN+rVV10": [1.15, 1.15, 4.9, 6.9, 8.3], "optB88-vdW": [1.09, 1.09, 5.6, 7.5, 8.8], "RPBE": [0.13, 0.13, 13.0, 13.1, 13.1], "log10_prefactor": 17.1}]}]}, "competing_reactions": {"fastest_steps_of_each_reactant_and_ligand": {"MoO2(acac)2*": [{"step": "MoO2(acac)2* → MoO2(acac)* + acac*", "values": "as above"}, {"step": "MoO2(acac)2* → MoO(acac)2* + O*", "rev-vdW-DF2": [10.6, 10.9, 11.2], "r²SCAN+rVV10": [-1.76, 0.24, 10.1, 10.5, 10.8], "optB88-vdW": [-1.47, 0.2, 10.5, 10.8, 11.1], "RPBE": [-0.64, 0.46, 7.7, 8.5, 9.1], "bonds_at_the_saddle": "Mo–O 2.32 Å", "log10_prefactor": 12.6}, {"step": "MoO2(acac)2* → MoO2(CH3C(O)CC(CH3)O)(acac)* + H*", "rev-vdW-DF2": [7.8, 8.7, 9.3], "r²SCAN+rVV10": [-1.36, 0.68, 6.9, 7.9, 8.6], "optB88-vdW": [-0.97, 0.68, 6.9, 7.9, 8.7], "RPBE": [0.07, 0.7, 6.6, 7.7, 8.5], "bonds_at_the_saddle": "C–H 1.57 Å", "log10_prefactor": 13.9}, {"step": "MoO2(acac)2* → MoO2(acac)2(g)", "rev-vdW-DF2": [6.0, 6.0, -42.7, -31.5, -23.7], "r²SCAN+rVV10": [6.67, 6.67, -49.8, -37.4, -28.7], "optB88-vdW": [5.95, 5.95, -42.2, -31.1, -23.3], "RPBE": [2.74, 2.74, -8.0, -2.9, 0.7], "log10_prefactor": 21.3}], "SiH(CH3)3*": [{"step": "SiH(CH3)3* → Si(CH3)3* + H*, with no saddle by assumption", "values": "as above"}, {"step": "SiH(CH3)3* → SiH(CH3)3(g)", "rev-vdW-DF2": [0.42, 0.42, 11.4, 12.1, 12.6], "r²SCAN+rVV10": [0.55, 0.55, 10.1, 11.0, 11.6], "optB88-vdW": [0.48, 0.48, 10.8, 11.6, 12.1], "RPBE": [-0.44, 0.0, 13.0, 13.1, 13.1], "log10_prefactor": 15.8}, {"step": "SiH(CH3)3* → Si(CH3)3* + H*", "note": "Its top isn't a converged saddle, but is held where a learned potential's was.", "rev-vdW-DF2": [-1.48, 0.17, 9.8, 10.1, 10.2], "r²SCAN+rVV10": [-1.64, 0.15, 10.0, 10.2, 10.4], "optB88-vdW": [-1.29, 0.22, 9.2, 9.6, 9.8], "RPBE": [-1.11, 0.32, 8.2, 8.7, 9.1], "log10_prefactor": 11.5}], "acac*": [{"step": "acac* → CH3CCHC(CH3)O* + O*", "rev-vdW-DF2": [-1.75, 0.35, 10.2, 10.7, 11.1], "r²SCAN+rVV10": [-1.87, 0.32, 10.5, 11.0, 11.3], "optB88-vdW": [-1.69, 0.42, 9.4, 10.1, 10.6], "RPBE": [0.46, 9.0, 9.7, 10.2], "bonds_at_the_saddle": "C–O 1.85 Å", "log10_prefactor": 13.8}, {"step": "acac* → CH3C(O)CC(CH3)O* + H*", "values": "as above"}, {"step": "acac* → CH3C(CH)O* + CH3CO*", "rev-vdW-DF2": [-0.4, 0.47, 8.3, 9.2, 9.8], "r²SCAN+rVV10": [-0.48, 0.45, 8.5, 9.3, 9.8], "optB88-vdW": [-0.31, 0.49, 8.1, 9.0, 9.6], "RPBE": [-0.47, 0.41, 8.9, 9.7, 10.2], "bonds_at_the_saddle": "C–C 1.96 Å", "log10_prefactor": 13.3}]}, "the_precursor_alone": {"about": "One dose and purge of the precursor on the clean face at 400 °C, in rev-vdW-DF2's simulation.", "gases_given_off_less_taken_up_per_nm2": {"H2(g)": 6.5, "MoO2(acac)2(g)": -0.93, "CO(g)": 0.32}, "left_on_each_nm2": {"O*": 5.2, "C2*": 4.1, "C*": 0.69}, "one_of_its_routes": "MoO2(acac)2(g) → Mo(s) + 7 H2(g) + 5 C2* + 6 O*", "steps": [{"step": "MoO2(acac)2(g) → MoO2(acac)2*", "values": "as above"}, {"step": "MoO2(acac)2* → MoO2(acac)* + acac*", "values": "as above"}, {"step": "MoO2(acac)* → MoO(acac)* + O*", "values": "as above"}, {"step": "MoO(acac)* → MoO* + acac*", "rev-vdW-DF2": [0.57, 0.98, 2.5, 4.3, 5.6], "r²SCAN+rVV10": [0.58, 1.04, 1.8, 3.7, 5.1], "optB88-vdW": [0.51, 0.91, 3.1, 4.8, 6.0], "RPBE": [0.62, 1.09, 1.2, 3.3, 4.7], "bonds_at_the_saddle": "Mo–O 2.86 Å", "log10_prefactor": 12.9}, {"step": "acac* → CH3C(O)CC(CH3)O* + H*", "times": "2", "values": "as above"}, {"step": "CH3C(O)CC(CH3)O* → CH3CCC(CH3)O* + O*", "times": "2", "values": "as above"}, {"step": "CH3CCC(CH3)O* → CH3CCCCH3* + O*", "times": "2", "values": "as above"}, {"step": "CH3CCCCH3* → CH3CCCCH2* + H*", "times": "2", "values": "as above"}, {"step": "CH3CCCCH2* → CH3CCCCH* + H*", "times": "2", "values": "as above"}, {"step": "CH3CCCCH* → CH2CCCCH* + H*", "times": "2", "values": "as above"}, {"step": "CH2CCCCH* → CHCCCCH* + H*", "times": "2", "values": "as above"}, {"step": "CHCCCCH* → CHCCC* + CH*", "times": "2", "values": "as above"}, {"step": "CHCCC* → CHC* + C2*", "times": "2", "values": "as above"}, {"step": "CHC* → C2* + H*", "times": "2", "values": "as above"}, {"step": "MoO* → Mo(s) + O*, as at a kink, with no saddle by assumption", "reaction_energy_eV": {"rev-vdW-DF2": -1.58, "r²SCAN+rVV10": -1.63, "optB88-vdW": -1.51, "RPBE": -1.52}}, {"step": "CH* → C* + H*", "times": "2", "values": "as above"}, {"step": "2 C* → C2*", "values": "as above"}, {"step": "2 H* → H2*, with no saddle by assumption", "times": "7", "values": "as above"}, {"step": "H2* → H2(g)", "times": "7", "values": "as above"}]}, "by_thermodynamics": {"about": "Each reactant's most favourable overall reaction by itself or with the film, whatever its rate, among the calculated solids and this network's gases, by rev-vdW-DF2's free energy at 300 °C.", "MoO2(acac)2": {"reaction": "22 Mo(s) + MoO2(acac)2(g) → 10 Mo2C(s) + 3 MoO2(s) + 7 H2(g)", "electronic energy, and free energy at 200, 300 and 400 °C with each gas at 1 bar, in eV": {"rev-vdW-DF2": [-9.83, -14.19, -14.71, -15.26], "r²SCAN+rVV10": [-9.15, -13.51, -14.02, -14.58], "optB88-vdW": [-9.86, -14.22, -14.74, -15.29], "RPBE": [-4.79, -9.15, -9.66, -10.22]}, "agreement": "The functionals agree on the sign at 300 °C, where they differ by up to 5.08 eV, or 38% of its mean size."}, "SiH(CH3)3": {"reaction": "9 Mo(s) + SiH(CH3)3(g) → Mo3Si(s) + 3 Mo2C(s) + 5 H2(g)", "electronic energy, and free energy at 200, 300 and 400 °C with each gas at 1 bar, in eV": {"rev-vdW-DF2": [-0.71, -3.59, -4.0, -4.42], "r²SCAN+rVV10": [-0.13, -3.01, -3.42, -3.84], "optB88-vdW": [-0.32, -3.21, -3.61, -4.04], "RPBE": [0.43, -2.45, -2.85, -3.28]}, "agreement": "The functionals agree on the sign at 300 °C, where they differ by up to 1.15 eV, or 33% of its mean size."}}, "decomposition_in_the_gas": {"method": "Single points in Gaussian bases in our DFT code, on PBE0-D3(BJ) structures, for the single steps that a search with the learned potential OrbMol-v2 found likeliest. Saddles have transition-state theory's rates, and bonds that break without one a ceiling, from rejoining at every collision. The rates are for 10 Pa of the vapour in 100 Pa of N2, and are forward ones alone, so less is lost where the products rejoin. Surfaces, chains and routes of several steps aren't counted, and can be far faster. Against 5 measured rates of silanes' and aluminium alkyls' eliminations at high pressure, the rates were off by a mean factor of 18.1 in ωB97M-V, 19.8 in PBE0-D3(BJ) and 86.0 in r²SCAN-D4. As free-energy barriers, in ωB97M-V, 8 differences between them of over 0.2 eV (0.68 on average) were 29% off, and 100% had the right sign. So ωB97M-V missed our pass mark (tenfold, with differences under 50% off and 85% right in sign). No transition metal's rate was checked, nor the slowing at low pressure. These rates aren't in the simulation.", "MoO2(acac)2": {"fastest_at_400_°C": "MoO2(acac)2 → MoO2(CH3C(O)CHC(CH2)O) + Hacac", "log10 of the calculated channels' forward rate per second at 200, 300 and 400 °C": {"ωB97M-V": [-7.6, -4.1, -1.4], "PBE0-D3(BJ)": [-6.2, -2.9, -0.6], "r²SCAN-D4": [-5.9, -2.7, -0.4], "ωB97M(2)": [-8.1, -4.5, -2.0], "CCSD(T)": [-8.0, -4.4, -1.9]}}, "SiH(CH3)3": {"fastest_at_400_°C": "SiH(CH3)3 → Si(CH3)2 + CH4", "log10 of the calculated channels' forward rate per second at 200, 300 and 400 °C": {"ωB97M-V": [-21.5, -15.3, -10.8], "PBE0-D3(BJ)": [-20.0, -14.0, -9.5], "r²SCAN-D4": [-19.3, -13.0, -8.4], "ωB97M(2)": [-22.0, -15.7, -11.0], "CCSD(T)": [-21.1, -14.9, -10.3]}}}}, "simulated_growth": {"about": "Simulated every 25 °C. Growth is the metal's atoms a nm² in the last cycle, and counts from 0.15. It's unlimited, as in chemical vapour deposition, if it's over 30 or if a dose of the precursor by itself still deposits over a quarter as much after 200 to 1,900 s of it, on the shared steps, which lack any traps or routes that this cycle's add. That deposit may then still be changing, by tenfold or more. What one reactant deposits otherwise is named at about that share, and etching is a net loss of the metal. Such rates assume an endless supply of gas. Self-limited growth needn't be saturated, since the cycle may clear the residues that stop a reactant by itself. A window is where growth is self-limited, the metal's share of the deposit is within 9 at.% of the film's, the precursor doesn't go on depositing with its residues, and no foreign solid is named. One is named only if it's favoured at the end of every dose (in unlimited growth, of the precursor's), among the elements and the incomplete set of compounds, nearly all binary, that were calculated. The face also has to hold over one atom a nm² of each of its foreign elements, even if only in whole ligands, so a solid may be favoured within a window too. Of several, the one that gains most for each of its atoms is named, though another may be more stable. All four functionals put every checked deposition from a halide, a carbonyl or RuO4 too far uphill, by about half of its enthalpy's mean size, so a lack of growth, or etching, may be false even where they agree.", "doubt": "The precursor's carbon has no sink in the model's main runs, so any that stays shuts the face, and limits the growth by assumption. A lack of deposition by the precursor alone, or a window's upper end, is therefore no sign that it's stable. In the other limit, if its carbon can also become graphite with no barrier, which may be too easy, the precursor alone first goes on depositing at 625 °C in rev-vdW-DF2. Only bare C atoms and chains become graphite, so any other fragments can jam the face, and delay that by over 100 K. Near or below the simulated amounts of C*, DFT's layers rebuild the face or react, so their saturation is unsure, and a real face may go on reacting.", "rev-vdW-DF2": {"outcomes": {"50 to 650 °C": "no growth of Mo, with solid C favoured"}, "°C": [100, 150, 200, 250, 300, 350, 400], "Mo in a cycle": [0, 0, 0, 0, 0, 0, 0], "Mo from the precursor alone, with no sink for its carbon": [0, 0, 0, 0, 0, 0, 0], "Mo from the precursor alone, if its residues can form solids, and its carbon graphite, with no barrier": [0, 0, 0.011, 0, 0, 0, 0], "C left in broken ligands by its first dose": [5.0, 6.1, 9.4, 9.3, 9.2, 9.0, 9.0], "at_400_°C_where_the_cycles_give_no_growth": {"left_on_each_nm2": {"Si*": 13, "C2*": 6.7, "C*": 0.86, "SiCH3*": 0.26}}}, "r²SCAN+rVV10": {"outcomes": {"50 to 400 °C": "no growth of Mo, with solid C favoured", "425 to 450 °C": "no growth of Mo, with solid SiO2 favoured", "475 to 500 °C": "no growth of Mo, with solid SiC favoured", "525 to 650 °C": "no growth of Mo, with solid C favoured"}, "°C": [100, 150, 200, 250, 300, 350, 400], "Mo in a cycle": [0, 0, 0, 0, 0, 0, 0], "Mo from the precursor alone, with no sink for its carbon": [0, 0, 0, 0, 0, 0, 0], "Mo from the precursor alone, if its residues can form solids, and its carbon graphite, with no barrier": [0, 0.014, 0.014, 0, 0, 0, 0], "C left in broken ligands by its first dose": [5.1, 5.8, 9.4, 9.3, 9.3, 9.1, 9.0], "at_400_°C_where_the_cycles_give_no_growth": {"left_on_each_nm2": {"Si*": 13, "C2*": 5.2, "O*": 3.6, "SiCH3*": 0.64}}}, "optB88-vdW": {"outcomes": {"50 to 650 °C": "no growth of Mo, with solid C favoured"}, "°C": [100, 150, 200, 250, 300, 350, 400], "Mo in a cycle": [0, 0, 0, 0, 0, 0, 0], "Mo from the precursor alone, with no sink for its carbon": [0, 0, 0, 0, 0, 0, 0], "Mo from the precursor alone, if its residues can form solids, and its carbon graphite, with no barrier": [0, 0.0066, 0, 0, 0, 0], "C left in broken ligands by its first dose": [5.7, 9.7, 9.6, 9.3, 9.1, 8.8, 8.9], "at_400_°C_where_the_cycles_give_no_growth": {"left_on_each_nm2": {"Si*": 11, "C2*": 6.6, "C*": 1.0, "SiCH3*": 0.57}}}, "RPBE": {"outcomes": {"50 to 650 °C": "no growth of Mo, with solid C favoured"}, "°C": [100, 150, 200, 250, 300, 350, 400], "Mo in a cycle": [0, 0, 0, 0, 0, 0, 0], "Mo from the precursor alone, with no sink for its carbon": [0, 0, 0, 0, 0, 0, 0], "Mo from the precursor alone, if its residues can form solids, and its carbon graphite, with no barrier": [0, 0, 0, 0, 0, 0, 0], "C left in broken ligands by its first dose": [5.4, 7.1, 6.7, 5.6, 4.7, 4.5, 4.4], "at_400_°C_where_the_cycles_give_no_growth": {"left_on_each_nm2": {"C2*": 6.8, "Si*": 5.3, "SiCH3*": 3.4, "C*": 0.57}}}, "rev-vdW-DF2, if every adsorbate crowds every other": {"50 °C": "no growth of Mo, with solid C favoured", "75 °C": "no growth of Mo, with solid MoC favoured", "100 to 650 °C": "no growth of Mo, with solid C favoured"}}, "one_simulated_cycle": {"about": "Cycle 100 of rev-vdW-DF2's simulation at 400 °C, on each nm². Only the largest amounts are given.", "doses": [{"dose": "MoO2(acac)2", "gases_given_off_less_taken_up": {}, "left_after_its_purge": {"Si*": 13, "C2*": 6.7, "C*": 0.86, "SiCH3*": 0.26}}, {"dose": "SiH(CH3)3", "gases_given_off_less_taken_up": {"CH3(g)": 0.011}, "left_after_its_purge": {"Si*": 13, "C2*": 6.7, "C*": 0.86, "SiCH3*": 0.26}}]}, "simulated_window_up_to_400_°C": {"rev-vdW-DF2": "none", "r²SCAN+rVV10": "none", "optB88-vdW": "none", "RPBE": "none", "agreement": "No functional has one.", "rev-vdW-DF2, if every adsorbate crowds every other": "none"}}